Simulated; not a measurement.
{"formula": "MnCl2", "space_group": "R-3m", "property": "relaxed structure and formation energy", "method": {"name": "r²SCAN+U+rVV10 (U = 1.7 eV on Mn)", "program": "dft", "known_error": "On oxides and halides with a U in our tests, it missed measured formation enthalpies by 0.03 eV per atom and volumes by 2% on average. Its competing phases and elements may have used any of our builds. Put on one zero, their energies agreed within 0.13 meV per atom in nine of ten, but about one magnetic run in fifty ended in another state."}, "notes": ["A learned potential took the relaxation's first steps, and DFT finished it. No distortion of lower symmetry was looked for, except any that an order of spins or orbitals brings, so the crystal may be unstable against one.", "The hull is built from a list of measured and predicted phases of these elements, in the same method. Most of those were relaxed by a learned potential and then loosely by DFT, which in a few left the potential's cell as it was.", "The energies of the metals with a U, and of O₂, F₂ and Cl₂, each have a shift that is fitted to measured formation enthalpies.", "The formation energy is relative to Mn's fitted energy and Cl₂'s fitted energy.", "Its gap is called direct or indirect in the zone of the magnetic cell, which is twice as large as the crystal's primitive cell and folds its bands.", "In our tests on five chlorides and bromides, the gap in r²SCAN with a U was up to 1.5 eV too narrow.", "r²SCAN+U+rVV10 can choose the wrong magnetic order, or give one to a crystal that really has none."], "caution": "Some of these results are doubtful; see the notes after them.", "values": {"formation_energy_eV_per_atom": -1.635, "energy_above_hull_meV_per_atom": 0, "band_gap_eV": 3.92, "gap_is_direct": false, "least_direct_gap_eV": 4.03, "density_g_per_cm3": 3.05, "volume_Å3_per_atom": 22.86, "magnetic_order": "antiferromagnetic", "kind_of_order_is_decided_in_this_method": true, "net_moment_μB_per_formula_unit": 0.0, "dimensions_of_bonding": 2, "is_polar": false, "nearest_neighbours_Å": {"Mn–Cl": 2.54}, "neighbours": {"Mn": "6 Cl at 2.54 Å [MnCl₆ octahedron, angles 87 to 93°]", "Cl": "3 Mn at 2.54 Å"}, "shortest_distances_of_other_pairs_Å": {"Mn–Mn": 3.69}, "lowest_mixture_of_other_formulas": [{"formula": "MnCl3", "space_group": "P-1", "share_of_atoms": 0.889, "formation_energy_eV_per_atom": -1.253, "structure_is_by_analogy": true}, {"formula": "Mn", "share_of_atoms": 0.111}], "energy_above_that_mixture_meV_per_atom": -522}, "measured": ["Measured: density 3 g/cm³ (scacchite, X-ray cell).", "Measured: density 3 g/cm³ (298 K, X-ray lattice constants).", "Measured: density 2.977 g/cm³ (C19).", "Measured: formation enthalpy -481.4 kJ/mol (298 K, quoted from the National Bureau of Standards tables).", "Measured: formation enthalpy -481.3 kJ/mol (298 K)."], "structure": {"cell": {"a": 3.692, "c": 17.423}, "sites": [["Mn", "3a", 0, 0, 0], ["Cl", "6c", 0, 0, 0.2536]], "relaxed_in": "r²SCAN+U+rVV10 (U = 1.7 eV on Mn)", "before_relaxation": {"source": "a calculated one from the Materials Project", "space_group": "R-3m", "cell": {"a": 3.69, "c": 18.222}, "sites": [["Mn", "3a", 0, 0, 0], ["Cl", "6c", 0, 0, 0.2572]]}}, "notes_on_the_results": {"notes": ["Through its 6 Cl, Mn shares edges with 6 Mn.", "The strongest bonds, judged by their lengths, form layers, and the shortest contact between those is Cl–Cl at 3.70 Å.", "Another structure of this formula, one built by analogy with a form of VCl₂, in space group P-3m1, lies 1 meV per atom above the crystal, which counts as a tie, and has nearly the same volume.", "The lowest calculated mixture of competing phases rests on the fitted energy of Mn, with which that metal's compounds are usually off by 0.1 eV for each of its atoms, and seldom by over 0.3. Alloys and other metal-rich compounds of Mn are left out in r²SCAN+U+rVV10, and one of them might lower the mixture.", "Occupations of the d shells' natural orbitals, out of 1 for each spin, with U = 1.7 eV on Mn: Mn, majority 1.00 × 5 and minority 0.10 × 2, 0.02 × 3."]}, "run_times": {"relaxation_and_ground_state": ["r²SCAN+U+rVV10 single point, 7 runs (spin-polarised): from 5 s (3 atoms, 200 k-points, light settings) to 7 s (6 atoms, 100 k-points, light settings) on 4 vCPUs (AMD EPYC), summing to 42 s.", "r²SCAN+U+rVV10 single point, 3 runs (12 atoms, 64 k-points, spin-polarised, light settings): 5 s each on 16 vCPUs (AMD EPYC), summing to 15 s.", "r²SCAN+U+rVV10 relaxation, 3 runs (3 atoms, spin-polarised): from 8 s (500 k-points, 2 steps) to 12 s (108 k-points, 7 steps) on 4 vCPUs (AMD EPYC), summing to 29 s.", "r²SCAN+U+rVV10 relaxation, 2 runs (spin-polarised): 4 s (3 atoms, 784 k-points, 2 steps) and 8 s (6 atoms, 392 k-points, 5 steps) on 16 vCPUs (AMD EPYC).", "r²SCAN+U+rVV10 single point with band energies (6 atoms, 392 k-points, bands at 59 k-points, spin-polarised): 6 s on 16 vCPUs (AMD EPYC).", "r²SCAN+U+rVV10 single point with band energies (6 atoms, 392 k-points, bands at 15 k-points, spin-polarised): 13 s on 4 vCPUs (AMD EPYC).", "Together these used 14 vCPU-minutes."]}}